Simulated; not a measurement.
{"formula": "Ba3Ho2P4S16", "space_group": "Pbcn", "property": "the gap and the moments in HISS, a hybrid with two range separations", "method": {"name": "a middle-range hybrid, starting from the crystal as relaxed in r²SCAN", "program": "dft", "run_in": "HISS", "in_general": "HISS has exact exchange only at middle range (Lucero et al., 2012). Spin–orbit coupling and zero-point motion are left out. Allowing for those, in our tests it usually beat HSE06 in main-group semiconductors above 1.5 eV (tetrahedral ones mostly within 0.3), copper and silver halides, and wide-gap ionic crystals, though there it stays too narrow. Narrower gaps were too wide, and transition-metal oxides' by up to 3 eV. The DFT code gives the levels and the moments, and our own scripts find the band edges among them.", "caveats": ["The 4f electrons of Ho are held in the core, so these bands lack their levels, some of which may really lie inside a gap.", "The authors of HISS fitted its three parameters partly to the band gaps of a small set of solids, and this crystal may have been among them.", "Our PAW files hold the 4f electrons of Ho in the core, as those of a trivalent ion, so its 4f moments and levels are left out unless a method treats that shell by name."]}, "notes": ["The DFT code calculated the crystal as relaxed in r²SCAN, with no atom moved, in HISS, which has exact exchange only at middle range, on PBE: at most 36%, where two electrons are 0.8 Å apart, and none where they meet or are far apart.", "The 4f electrons of Ho are held in the core, so these bands lack their levels, some of which may really lie inside a gap."], "values": {"band_gap_by_HISS_in_eV": 3.86, "excess_of_the_least_direct_gap_over_the_band_gap_by_HISS_in_eV": 0.02}, "structure": {"cell": {"a": 19.261, "b": 10.336, "c": 12.676}, "sites": [["Ba", "4c", 0, 0.1171, 0.25], ["Ba", "8d", 0.227, 0.2104, 0.6085], ["Ho", "8d", 0.0732, 0.3721, 0.8874], ["P", "8d", 0.1023, 0.4952, 0.1399], ["P", "8d", 0.131, 0.0638, 0.9514], ["S", "8d", 0.0163, 0.388, 0.0988], ["S", "8d", 0.0321, 0.1209, 0.915], ["S", "8d", 0.0683, 0.3207, 0.6701], ["S", "8d", 0.1471, 0.0705, 0.1123], ["S", "8d", 0.15, 0.1142, 0.3939], ["S", "8d", 0.1515, 0.434, 0.2697], ["S", "8d", 0.1669, 0.4951, 0.514], ["S", "8d", 0.1912, 0.2097, 0.8857]], "relaxed_in": "r²SCAN", "starting_structure": "a measured one from the Crystallography Open Database"}, "notes_on_the_results": {"notes": ["Band gap (HISS): 3.86 eV, indirect, from Γ to a point near k = (0.02, 0.27, 0.26). At their nearest, the two edges' k-points lie 0.21 Å⁻¹ apart. The least direct gap is 3.88 eV, at a point near k = (0, 0, 0.17). r²SCAN's own gap is 2.74 eV, and its least direct gap is 2.76 eV. Here k is in the reciprocal axes of the conventional cell."]}, "run_times": {"this_calculation": ["HISS single point with band energies (100 atoms, 2 k-points, bands at 2 k-points): 2.9 h on 32 vCPUs (Intel Xeon)."]}}